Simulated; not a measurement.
{"formula": "RbRuO4", "space_group": "I4_1/a", "property": "effective masses", "method": {"name": "r²SCAN without spin–orbit coupling or phonons, as the bare bands' conductivity masses, averaged over each edge's carriers at 300 K", "program": "The DFT code and BoltzTraP2 26.3.1"}, "notes": ["A carrier's mass is the harmonic mean over directions.", "The distance to the next band is the least at one k-point, among the states within 0.1 eV of the edge.", "The moments are held in their order, which a real crystal may have lost at 300 K. Another order, even of nearly the same energy, can halve or double a heavy mass.", "Values are capped at 50 mₑ. A heavier mass is only rough, and the interpolation's noise can make it far too light.", "Coordinates of k are in the reciprocal axes of the conventional cell.", "The remaining notes are on the crystal's structure and ground state.", "r²SCAN can choose the wrong magnetic order, or give one to a crystal that really has none."], "caution": "Some of these results are doubtful; see the notes after them.", "values": {"electron_mass_mₑ": 6.7, "electron_masses_by_direction_mₑ": {"in the ab plane": 4.5, "along c": "over 50"}, "electron_density_of_states_mass_mₑ": 8.3, "effective_density_of_conduction_states_at_300_K_per_cm3": 6e+20, "conduction_bottom_at": "Γ", "distance_to_the_next_conduction_band_of_its_spin_eV": 0.3, "hole_mass_mₑ": 25, "hole_masses_by_direction_mₑ": {"in the ab plane": 17, "along c": "over 50"}, "hole_density_of_states_mass_mₑ": 29, "effective_density_of_valence_states_at_300_K_per_cm3": 3.9e+21, "valence_top_at": "near k = (0.49, 0.18, 0)", "distance_to_the_next_valence_band_of_its_spin_eV": 2.36}, "structure": {"origin_choice": 2, "cell": {"a": 5.843, "c": 13.138}, "sites": [["Rb", "4a", 0, 0.25, 0.125], ["Ru", "4b", 0, 0.25, 0.625], ["O", "16f", 0.1109, 0.0286, 0.6964]], "relaxed_in": "r²SCAN", "starting_structure": "a calculated one from the Alexandria database"}, "ground_state": {"method": "r²SCAN", "program": "dft", "energy_above_hull_meV_per_atom": 0, "magnetic_order": "antiferromagnetic"}, "notes_on_the_results": {"notes": ["Electrons, whose edge lies at Γ: 4.48 mₑ in the ab plane and 1200 along c, with a harmonic mean of 6.70. Their density-of-states mass, with all bands and valleys, is 8.31 mₑ. At the edge's own wavevector, the next band of its spin lies 0.44 eV higher. Among the states within 0.1 eV of the edge, that vertical distance falls to about 0.30 eV.", "The valence band comes within 0.02 eV of its top at a point near k = (0.5, 0.17, 0) too.", "Holes, whose edge lies at a point near k = (0.49, 0.18, 0): 16.7 mₑ in the ab plane and 1200 along c, with a harmonic mean of 24.9. Their band comes within 0.02 eV of that edge at a point near k = (0.5, 0.17, 0). Their density-of-states mass, with all bands and valleys, is 28.9 mₑ. At the edge's own wavevector, the next band of its spin lies 2.51 eV lower. Among the states within 0.1 eV of the edge, that vertical distance falls to about 2.36 eV.", "HSE06 puts the valence top at zone-boundary point k = (0.5, 0, 0.5), so the holes' masses may differ from these.", "The gap of these bands, 0.23 eV, is well under HSE06's, 1.63, but HSE06 can overstate the gaps of such compounds, so either may be the nearer.", "The real crystal may be a metal, without these band edges.", "The remaining notes are on the crystal's structure and ground state.", "Without a U, the gap in r²SCAN of a compound with moments on an open d shell can be several times too narrow.", "The ground state leaves out spin–orbit coupling, which is strong on Ru, and can change or remove the moments, and with them the order and any gap."], "on_the_method": {"known_error": "We have no test on magnets or on bands as narrow as its electrons' and holes', whose masses depend strongly on the functional, and whose real carriers often hop as small polarons."}}, "run_times": {"this_property": ["r²SCAN single point with band energies, 5 runs (12 atoms, 192 k-points, spin-polarised): from 17 s (bands at 2 k-points) to 42 s (bands at 320 k-points) on 16 vCPUs (AMD EPYC), summing to 2.4 min.", "BoltzTraP2, band interpolation and Boltzmann transport (12 atoms, 6 bands, 337 irreducible k-points): 5 s on 4 vCPUs (Intel Xeon).", "Together these used 38 vCPU-minutes."]}}